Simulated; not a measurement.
{"formula": "SrGe4O9", "space_group": "P321", "property": "quasiparticle band gap", "method": {"name": "G₀W₀ from r²SCAN, without phonons or spin–orbit coupling, but for the values that name the coupling", "program": "dft", "known_error": "In our tests on 25 oxides such as SnO₂, CaO and LaAlO₃, G₀W₀ from r²SCAN missed 12 measured band gaps by 0.4 eV on average, either way, and lay 0.3 above 13 edges of absorption."}, "notes": ["For the gap with spin–orbit coupling, each band edge is moved as the coupling moves it in r²SCAN.", "Excitons absorb light below this gap: by some tens of meV in a covalent semiconductor, by up to several tenths of an eV in an oxide, and by 1 to 4 eV where molecular ions or separate groups, such as NO₂⁻ or VO₄³⁻, hold them.", "The DFT code gives the quasiparticle levels, and our own scripts extrapolate them in plane waves and k-points and interpolate them onto a denser mesh of k-points."], "caution": "Some of these results are doubtful; see the notes after them.", "values": {"band_gap_eV": 6.19, "gap_type": "indirect, but nearly direct", "valence_top_at": "M", "conduction_bottom_at": "Γ", "least_direct_gap_eV": 6.21, "least_direct_gap_at": "Γ", "numerical_error_eV": 0.07, "quasiparticle_weight_at_valence_top": 0.78, "quasiparticle_weight_at_conduction_bottom": 0.85, "gap_between_the_same_states_in_r²SCAN_eV": 4.07, "gap_between_the_same_states_with_bare_exchange_eV": 13.9, "band_gap_with_spin_orbit_eV": 6.19, "least_direct_gap_with_spin_orbit_eV": 6.21}, "structure": {"cell": {"a": 11.376, "c": 4.77}, "sites": [["Sr", "3e", 0.3273, 0, 0], ["Ge", "1a", 0, 0, 0], ["Ge", "2d", "1/3", "2/3", 0.1077], ["Ge", "3f", 0.8204, 0, 0.5], ["Ge", "6g", 0.1499, 0.659, 0.6008], ["O", "3f", 0.5111, 0, 0.5], ["O", "6g", 0.0608, 0.1545, 0.237], ["O", "6g", 0.1101, 0.785, 0.7057], ["O", "6g", 0.1799, 0.5776, 0.8787], ["O", "6g", 0.2499, 0.5106, 0.3287]], "relaxed_in": "r²SCAN", "starting_structure": "a measured one from the Crystallography Open Database"}, "ground_state": {"method": "r²SCAN", "program": "dft", "energy_above_hull_meV_per_atom": 0, "band_gap_eV": 4.05, "magnetic_order": "none"}, "notes_on_the_results": {"notes": ["Other k-points, in another valley or along a flat band, lie so near an edge in energy that whether the gap is direct is too close to tell. Taken at face value, the valence band is 0.02 eV lower at Γ than at M.", "In r²SCAN the valence-band top is at Γ, where G₀W₀'s band is too near its own top to tell which is higher.", "On 16 k-points, with the screening and the empty bands cut off at 100 eV, G₀W₀'s gap is an unconverged 5.85 eV. Extrapolating the mesh, from 3 and 16 points, changes that by 0.00 eV. Extrapolating the basis, by runs with harder PAW files and cutoffs of up to 260 eV on a coarser mesh, and by a remainder that is fitted to higher cutoffs in small cells, changes it by +0.35 eV. The numerical error is about ±0.07 eV, mostly from the basis.", "Spin–orbit coupling changes r²SCAN's gap by under 0.02 eV."]}, "run_times": {"this_property": ["G₀W₀@r²SCAN quasiparticle energies with their ground state, 3 runs (42 atoms): from 46 s (2 k-points, 1,394 bands, 100 eV screening cutoff) to 3.1 min (3 k-points, 1,394 bands, 100 eV screening cutoff) on 4 vCPUs, summing to 6.2 min.", "G₀W₀@r²SCAN quasiparticle energies with their ground state, 2 runs (42 atoms): 1.8 min (16 k-points, 1,394 bands, 100 eV screening cutoff) and 4.0 min (2 k-points, 5,269 bands, 260 eV screening cutoff) on 60 vCPUs (Intel Xeon).", "G₀W₀@r²SCAN quasiparticle energies with their ground state (42 atoms, 2 k-points, 2,753 bands, 165 eV screening cutoff): 92 s on 16 vCPUs (AMD EPYC).", "r²SCAN single point with band energies, 2 runs (42 atoms, 20 k-points): 23 s (bands at 1 k-point) and 30 s (bands at 3 k-points) on 4 vCPUs (AMD EPYC).", "r²SCAN+SOC single point with band energies (42 atoms, 20 k-points, with a search for the band edges over many further k-points): 71 s on 16 vCPUs (AMD EPYC).", "Together these used 6.9 vCPU-hours."]}}